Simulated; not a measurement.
{"formula": "K2Cu2PaS4", "space_group": "C2/m", "property": "refractive index and optical absorption", "method": {"name": "r²SCAN by independent particles, moved to HSE06's gap, without excitons, local fields, phonons or spin–orbit coupling", "program": "dft"}, "notes": ["The remaining notes are on the crystal's structure and ground state.", "Few compounds of Pa have been made, so a missing competing phase is likelier than usual.", "A partly filled 5f shell has several states in r²SCAN, and a calculation can end in one that is up to 0.1 eV per atom above the lowest, with another gap and another ranking of the magnetic orders.", "r²SCAN puts the filled 5f levels of protactinium too high and the empty ones too low, so the real gap may be much wider than r²SCAN's.", "The ground state's two gaps alone don't show whether spin–orbit coupling has inverted the bands.", "r²SCAN can choose the wrong magnetic order, or give one to a crystal that really has none."], "caution": "Some of these results are doubtful; see the notes after them.", "structure": {"cell": {"a": 14.376, "b": 3.881, "c": 7.659, "beta": 110.23}, "sites": [["K", "4i", 0.1343, 0, 0.5617], ["Cu", "4i", 0.3189, 0, 0.0152], ["Pa", "2a", 0, 0, 0], ["S", "4i", 0.2006, 0, 0.1726], ["S", "4i", 0.477, 0, 0.2368]], "relaxed_in": "r²SCAN", "starting_structure": "a calculated one from the Alexandria database"}, "values": {"refractive_index_at_589_nm": null, "onset_of_direct_absorption_at_1_per_μm_eV": null}, "ground_state": {"method": "r²SCAN", "program": "dft", "energy_above_hull_meV_per_atom": 29, "magnetic_order": "antiferromagnetic"}, "notes_on_the_results": {"notes": ["The unshifted direct gap is under 0.15 eV. The dipoles grow as one over that gap, and a shift doesn't shrink them, so the absorption near the edge can be far too high. So none of the figures in these notes is given as a value.", "Optical spectrum by independent particles, in the DFT code with r²SCAN, without excitons, local fields, phonons or spin–orbit coupling. Every transition is moved up by 1.48 eV, which makes the least direct gap 1.60 eV, as in HSE06. The band gap in HSE06 is 1.47 eV, and without phonons nothing is absorbed between the two.", "The transition across r²SCAN's least direct gap is weak: its Kane energy 2|p|²/m is 0.01 eV, as a mean over polarisations. No transition at that point up to 3.0 eV higher has a mean Kane energy of 1 eV.", "Averaged over polarisations, absorption reaches 1 per μm (10⁴ cm⁻¹) at 1.60 eV, which is 0.13 eV above the band gap of 1.47 eV, and 10 per μm at 1.84 eV. At 589 nm (2.10 eV) it is 20 per μm.", "Some polarisation reaches 1 per μm at 1.60 eV, and at 1.87 eV all of them do, a spread of 0.27 eV. The first polarisation lies at 10° from a and the last nearly perpendicular to the ab plane, 84° apart.", "Up to 9 eV, the mean ε₂, smoothed by 0.1 eV, has peaks of 9.2 at 1.9 eV, 3.8 at 2.4 eV and 5.2 at 5.1 eV.", "With the ions held, the mean permittivity is 6.65 in the static limit, for a long-wave index of 2.58 and a birefringence of 0.739. At 589 nm the mean refractive index is 1.75 (1.28 along b, 2.41 at 33° from a and 2.70 at 13° from c), with a birefringence of 1.414. That photon's energy lies above the direct gap, so the index there is the real part of a complex one, and can change fast with the wavelength. The mean index doesn't rise from 656 nm to 486, where it is 4.29 and 1.83, so it has no Abbe number.", "Sunlight (AM1.5G) offers 30.0 mA/cm² above the band gap of 1.47 eV, of which a film 500 nm thick on a mirror, with no reflection at its front, absorbs 24.7 by direct transitions. With only the radiative loss of a perfect absorber with that gap, the film's efficiency would be 26.6%.", "The shift exceeds the gap that it corrects, so the strength of the absorption near the edge is uncertain. In a magnet one shift for all transitions is crude, and those within an ion's own shell, which colour many such crystals, are missing. With Pa, spin–orbit coupling could lower the edge by anything from almost nothing to about 1.2 eV, and no value from this spectrum is corrected for that. If p, d or f levels of Pa form a band edge, spin–orbit coupling mixes them, which can brighten a weak or forbidden transition, though not one that parity forbids, and can shrink the spread between polarisations. r²SCAN misplaces the f levels of Pa, so the transitions from or to them are unreliable.", "The remaining notes are on the crystal's structure and ground state.", "The ground state's moments on protactinium are the spins alone, without the orbital moments that spin–orbit coupling brings. The real moments on protactinium, and their order, may be quite different, or they may vanish."], "on_the_method": {"known_error": "Our tests don't cover a spectrum that fails its checks."}}, "run_times": {"this_property": ["HSE06 single point with band energies, 2 runs (18 atoms, 24 k-points, bands at 4 k-points, spin-polarised): 9.5 to 13 min each on 16 vCPUs (Intel Xeon).", "PBEsol+U single point, 2 runs (18 atoms, 12 k-points, spin-polarised): 28 to 79 s each on 4 vCPUs (Intel Xeon).", "PBEsol+U search for the lowest filling of the orbitals (18 atoms, 12 k-points, spin-polarised, light settings): 68 s on 4 vCPUs (Intel Xeon).", "r²SCAN single point with independent-particle optics, 2 runs (18 atoms, 300 k-points, spin-polarised): 2.0 min (1 k-point for the optics, 47 empty bands) and 53 min (99 empty bands, k·p interpolation between the k-points) on 16 vCPUs (Intel Xeon).", "Together these used 21 vCPU-hours."]}}